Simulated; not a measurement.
{"formula": "C16H8Cl2CuN2O4", "space_group": "P2_1", "property": "relaxed structure and formation energy", "method": {"name": "r²SCAN+rVV10", "program": "dft", "known_error": "On molecular and organic crystals with hydrogen in our tests, none with a Hubbard U, it put 14 formation energies 0.1 eV per atom below their measured enthalpies, and made volumes 5% too small, on average. Its competing phases and elements may have used any of our builds. Put on one zero, their energies agreed within 0.13 meV per atom in nine of ten, but about one magnetic run in fifty ended in another state."}, "notes": ["The hull is built from a list of measured and predicted phases of these elements, in the same method. Most of those were relaxed by a learned potential and then loosely by DFT, which in a few left the potential's cell as it was.", "In our tests the cohesive energies of 22 transition metals missed by 0.4 eV per atom on average, and a compound carries its elements' errors in proportion.", "The formation energy leaves out zero-point energy, which matters with so much hydrogen.", "The cohesive energy is relative to free atoms, and not to free molecules.", "An organic compound can lie far above the hull and still keep, since its bonds change only over high barriers.", "The groups are judged by their atoms' distances, and leave out bonds to metals.", "A label such as N1 counts that element's sites, in the structure's order.", "The formation energy is relative to N₂ molecules, H₂ molecules, fcc Cu, graphite, O₂ molecules and Cl₂ molecules.", "Our list of phases has no other structure of this formula, so none was compared.", "r²SCAN binds monovalent Cu in oxides too weakly against divalent Cu and the metal, by about 0.1 eV for each Cu atom in our test against measurement. So it makes Cu₂O unstable against CuO and Cu, though the real one is stable.", "Without a U, the gap in r²SCAN+rVV10 of a compound with moments on an open d shell can be several times too narrow.", "r²SCAN+rVV10 can choose the wrong magnetic order, or give one to a crystal that really has none."], "caution": "Some of these results are doubtful; see the notes after them.", "structure": {"cell": {"a": 5.161, "b": 17.159, "c": 8.071, "beta": 91.15}, "sites": [["N", "2a", 0.0255, 0, 0.256], ["N", "2a", 0.1305, 0.8565, 0.184], ["H", "2a", 0.0198, 0.76, 0.0494], ["H", "2a", 0.0317, 0.1822, 0.405], ["H", "2a", 0.2168, 0.5932, 0.7855], ["H", "2a", 0.2881, 0.2407, 0.6453], ["H", "2a", 0.3897, 0.6784, 0.1564], ["H", "2a", 0.3539, 0.3753, 0.555], ["H", "2a", 0.4313, 0.1286, 0.55], ["H", "2a", 0.4408, 0.4925, 0.4985], ["Cu", "2a", 0.138, 0.4281, 0.8993], ["C", "2a", 0.0457, 0.5737, 0.7176], ["C", "2a", 0.0531, 0.9527, 0.7312], ["C", "2a", 0.0938, 0.1223, 0.3886], ["C", "2a", 0.1284, 0.8666, 0.6898], ["C", "2a", 0.1623, 0.7824, 0.1377], ["C", "2a", 0.2136, 0.9949, 0.8465], ["C", "2a", 0.2391, 0.971, 0.3328], ["C", "2a", 0.2988, 0.8899, 0.2923], ["C", "2a", 0.3141, 0.0927, 0.4676], ["C", "2a", 0.3539, 0.8356, 0.77], ["C", "2a", 0.3683, 0.738, 0.1976], ["C", "2a", 0.3885, 0.0162, 0.44], ["C", "2a", 0.4342, 0.9621, 0.9176], ["C", "2a", 0.455, 0.2725, 0.6929], ["C", "2a", 0.4947, 0.3794, 0.123], ["C", "2a", 0.4889, 0.3493, 0.6438], ["O", "2a", 0.0095, 0.3312, 0.4103], ["O", "2a", 0.1415, 0.4795, 0.3374], ["O", "2a", 0.2907, 0.3539, 0.0479], ["O", "2a", 0.4137, 0.496, 0.9783], ["Cl", "2a", 0.1422, 0.0919, 0.8849], ["Cl", "2a", 0.4406, 0.74, 0.735]], "relaxed_in": "r²SCAN+rVV10", "before_relaxation": {"source": "a measured one from the Crystallography Open Database", "space_group": "P2_1", "cell": {"a": 5.243, "b": 17.318, "c": 8.403, "beta": 93.64}, "sites": [["N", "2a", 0.038, 0, 0.252], ["N", "2a", 0.129, 0.8558, 0.18], ["H", "2a", 0.0486, 0.7652, 0.0475], ["H", "2a", 0.0579, 0.1706, 0.3961], ["H", "2a", 0.1931, 0.5911, 0.7709], ["H", "2a", 0.3106, 0.2454, 0.653], ["H", "2a", 0.3822, 0.6876, 0.1613], ["H", "2a", 0.3913, 0.3698, 0.5605], ["H", "2a", 0.4195, 0.1171, 0.5368], ["H", "2a", 0.4617, 0.4937, 0.5237], ["Cu", "2a", 0.1383, 0.4288, 0.907], ["C", "2a", 0.042, 0.5728, 0.721], ["C", "2a", 0.054, 0.9528, 0.72], ["C", "2a", 0.103, 0.1194, 0.381], ["C", "2a", 0.132, 0.8697, 0.682], ["C", "2a", 0.161, 0.785, 0.128], ["C", "2a", 0.219, 0.991, 0.845], ["C", "2a", 0.234, 0.9699, 0.324], ["C", "2a", 0.306, 0.8898, 0.288], ["C", "2a", 0.323, 0.0881, 0.462], ["C", "2a", 0.349, 0.8383, 0.77], ["C", "2a", 0.366, 0.7388, 0.193], ["C", "2a", 0.389, 0.0146, 0.429], ["C", "2a", 0.43, 0.9648, 0.912], ["C", "2a", 0.453, 0.2729, 0.693], ["C", "2a", 0.492, 0.3803, 0.125], ["C", "2a", 0.497, 0.3481, 0.642], ["O", "2a", 0.012, 0.3331, 0.417], ["O", "2a", 0.135, 0.4805, 0.338], ["O", "2a", 0.298, 0.3547, 0.059], ["O", "2a", 0.413, 0.4961, 0.9856], ["Cl", "2a", 0.1442, 0.0916, 0.8808], ["Cl", "2a", 0.4375, 0.7445, 0.7318]]}}, "values": {"formation_energy_eV_per_atom": -0.19, "energy_above_hull_meV_per_atom": 318, "cohesive_energy_eV_per_atom": 5.33, "band_gap_eV": 1.36, "gap_is_direct": false, "least_direct_gap_eV": 1.37, "density_g_per_cm3": 1.98, "volume_Å3_per_atom": 10.83, "magnetic_order": "ferromagnetic", "kind_of_order_is_decided_in_this_method": false, "net_moment_μB_per_formula_unit": 1.0, "covalent_groups_of_non_metals_per_formula_unit": {"C10H8N2": 1, "C6Cl2O4": 1}, "dimensions_of_bonding": 0, "is_polar": true, "nearest_neighbours_Å": {"H–C": 1.08, "C–O": 1.23, "N–C": 1.34, "C–C": 1.38, "C–Cl": 1.73, "Cu–O": 1.91}, "neighbours": {"N1 and N2": "2 C at 1.34 to 1.35 Å (120° apart) and 1 Cu at 1.94 to 1.96 Å", "H1, H2, H3, H4, H5, H6, H7 and H8": "1 C at 1.08 to 1.09 Å", "Cu": "2 O at 1.91 and 1.94 Å and 2 N at 1.94 and 1.96 Å [CuO₂N₂ square, angles 83 to 98°]", "C1 and C5": "1 H at 1.08 Å, 1 N at 1.34 Å and 1 C at 1.39 Å (N–C–C 122°)", "C2, C4, C13 and C15": "1 O at 1.23 to 1.28 Å and 2 C at 1.38 to 1.57 Å", "C3, C9, C11, C12, C14 and C16": "1 H at 1.08 to 1.09 Å and 2 C at 1.39 Å (C–C–C 118 to 120°)", "C6 and C10": "2 C at 1.38 to 1.43 Å (122° apart) and 1 Cl at 1.73 Å", "C7 and C8": "1 N at 1.35 Å and 2 C at 1.39 to 1.46 Å", "O1 and O2": "1 C at 1.23 Å", "O3 and O4": "1 C at 1.28 Å and 1 Cu at 1.91 to 1.94 Å (C–O–Cu 112 to 113°)", "Cl1 and Cl2": "1 C at 1.73 Å"}, "lowest_mixture_of_other_formulas": [{"formula": "C", "share_of_atoms": 0.424}, {"formula": "NH4Cl", "space_group": "P-43m", "share_of_atoms": 0.364, "formation_energy_eV_per_atom": -0.706, "structure_is_from": "the Materials Project"}, {"formula": "CO2", "space_group": "Pa-3", "share_of_atoms": 0.182, "formation_energy_eV_per_atom": -1.384, "structure_is_from": "the Materials Project"}, {"formula": "Cu", "share_of_atoms": 0.03}], "energy_above_that_mixture_meV_per_atom": 318}, "measured": ["Measured at an unlisted temperature: a = 5.243 Å, b = 17.318 Å, c = 8.403 Å and β = 93.64° (Dalton transactions, 2013; COD 7023665). The relaxed volume is 6.2% smaller. In the measured cell, the relaxed fractional coordinates put every atom but H within 0.11 Å of its measured place, and every H within 0.26 Å. A measured place of H is often rough, above all where it was found with X-rays, which hardly see H and put it too near the atom that it is bonded to. One C atom's nearest N in the measured crystal lies at 1.27 Å, and in the relaxed one those two lie 1.35 Å apart. One C atom's nearest O in the measured crystal lies at 1.21 Å, and in the relaxed one those two lie 1.28 Å apart. Either the calculation or the measurement may be at fault, since published coordinates are often much less sure than the cell."], "notes_on_the_results": {"notes": ["DFT reaches this structure both by itself and after a learned potential has taken the relaxation's first steps. No distortion of lower symmetry was looked for, except any that an order of spins or orbitals brings, so the crystal may be unstable against one.", "The lowest orders that were compared lie within 1 meV per magnetic atom of each other, so in this method the crystal would order only below about 10 K, if at all, unless other pairs of spins couple more strongly.", "Its volume ends 6% smaller than in the measured structure from which it began. The calculation leaves out thermal and zero-point expansion.", "The strongest bonds, judged by their lengths, form separate CuC₁₆O₄N₂H₈Cl₂ groups, and the shortest contact between those is H–O at 2.01 Å. Between atoms other than H it is Cu–C at 2.99 Å.", "The magnetic order is undecided, since the lowest states are too close to rank with confidence.", "The band gap is indirect, from a point near k = (0.17, 0, −0.48) to the zone-boundary point k = (0.5, 0, −0.5). Both edges of the gap belong to the minority spin. The least direct gap within one spin lies at the zone-boundary point k = (0, 0, 0.5). Here k is in the reciprocal axes of the conventional cell."]}, "run_times": {"relaxation_and_ground_state": ["The learned potential PET-MAD, first guess at the structure, which DFT may not use (66 atoms): 73 s on 4 vCPUs (AMD EPYC).", "r²SCAN+rVV10 single point, 21 runs: from 14 s (66 atoms, 12 k-points, spin-polarised, light settings) to 64 s (132 atoms, 10 k-points, spin-polarised, light settings) on 16 vCPUs, summing to 10 min.", "r²SCAN+rVV10 relaxation, 6 runs (66 atoms, spin-polarised): from 38 s (12 k-points, 2 steps) to 3.6 min (12 k-points, 13 steps) on 16 vCPUs (Intel Xeon), summing to 11 min.", "r²SCAN+rVV10 single point with band energies, 2 runs (66 atoms, 56 k-points, spin-polarised): 83 s (bands at 42 k-points) and 2.5 min (bands at 46 k-points) on 16 vCPUs (AMD EPYC).", "Together these used 6.9 vCPU-hours."]}}